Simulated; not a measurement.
{"formula": "FrAuSn2", "space_group": "Cmcm", "property": "band gap", "method": {"name": "HSE06, without phonons or spin–orbit coupling", "program": "dft", "known_error": "In our tests HSE06 closed several narrow gaps, of up to 0.3 eV, and an optical one of 0.75 eV. A zero can also be false where the real crystal has a lower symmetry."}, "notes": ["The remaining notes are on the crystal's structure and ground state.", "Nearly all the compounds of Fr from which the hull is built are copies of like elements' compounds, so a missing competing phase is likelier than usual."], "values": {"band_gap_eV": 0.0, "band_gap_with_spin_orbit_eV": null}, "structure": {"cell": {"a": 4.457, "b": 15.31, "c": 8.032}, "sites": [["Fr", "4c", 0, 0.0366, 0.25], ["Au", "4c", 0, 0.7705, 0.25], ["Sn", "8f", 0, 0.323, 0.0552]], "relaxed_in": "r²SCAN", "starting_structure": "a guess, made by putting other elements into another crystal's structure, with its cell estimated from like compounds, by learned potentials and a fit to DFT's volumes"}, "ground_state": {"method": "r²SCAN", "program": "dft", "energy_above_hull_meV_per_atom": 0, "band_gap_eV": 0.0, "band_gap_with_spin_orbit_eV": 0.0, "magnetic_order": "none"}, "notes_on_the_results": {"notes": ["HSE06 with spin–orbit coupling wasn't run, since so plain a metal would have no gap with it either."]}, "run_times": {"this_property": ["HSE06 single point with band energies (8 atoms, 72 k-points, bands at 8 k-points): 31 s on 32 vCPUs (Intel Xeon)."]}}